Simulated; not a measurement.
{"formula": "La3LuSe6", "space_group": "Pnnm", "property": "relaxed structure and ground state", "method": {"name": "rVV10", "program": "VASP 6.6.1", "in_general": "The crystal is relaxed with density functional theory in VASP, a plane-wave PAW code, using rVV10, a nonlocal van der Waals functional, with spin. DFT starts from a learned potential's guess (PET-MAD or PET-OMat) where that lies near the starting structure, and from the starting structure too where the guess goes far. A few collinear magnetic orders are tried wherever a moment survives, and the relaxation keeps the starting symmetry unless such an order lowers it. All this is at 0 K, for perfectly ordered crystals, without zero-point energy, spin–orbit coupling or a Hubbard U. VASP gives the energies, forces and stresses, and our own optimiser moves the atoms and the cell, with the stress corrected for the finite cutoff."}, "values": {"volume_Å3_per_atom": 28.06, "density_g_per_cm3": 6.31, "formation_energy_eV_per_atom": -1.989, "band_gap_eV": 0.47, "least_direct_gap_eV": 0.47, "magnetic_order": "none"}, "structure": {"cell": {"a": 14.86, "b": 17.913, "c": 4.216}, "sites": [["La", "4g", 0.249, 0.1005, 0], ["La", "4g", 0.3189, 0.8495, 0], ["La", "4g", 0.4516, 0.2814, 0], ["Lu", "2a", 0, 0, 0], ["Lu", "2c", 0, 0.5, 0], ["Se", "4g", 0.1046, 0.2459, 0], ["Se", "4g", 0.1245, 0.8894, 0], ["Se", "4g", 0.186, 0.7099, 0], ["Se", "4g", 0.1877, 0.4771, 0], ["Se", "4g", 0.4086, 0.5778, 0], ["Se", "4g", 0.4766, 0.1047, 0]], "relaxed_in": "rVV10", "starting_structure": "a measured one from the Crystallography Open Database", "before_relaxation": {"space_group": "Pnnm", "cell": {"a": 14.62, "b": 17.574, "c": 4.154}, "sites": [["La", "4g", 0.2483, 0.0998, 0], ["La", "4g", 0.3191, 0.8488, 0], ["La", "4g", 0.4509, 0.2814, 0], ["Lu", "2a", 0, 0, 0], ["Lu", "2c", 0, 0.5, 0], ["Se", "4g", 0.105, 0.2457, 0], ["Se", "4g", 0.1255, 0.8902, 0], ["Se", "4g", 0.1866, 0.7102, 0], ["Se", "4g", 0.1875, 0.4764, 0], ["Se", "4g", 0.4091, 0.5785, 0], ["Se", "4g", 0.4767, 0.1051, 0]]}}, "measured": ["Measured at 193 K: a = 14.620 Å, b = 17.574 Å and c = 4.154 Å (Jin et al., Inorganic Chemistry, 2007; COD 4338937). The relaxed volume is 5.2% larger. In the measured cell, the relaxed fractional coordinates put every atom within 0.02 Å of its measured place."], "notes_on_the_results": {"notes": ["Relaxed La₃LuSe₆: space group Pnnm, 40 atoms in the primitive cell, 28.06 Å³ per atom, 6.31 g/cm³", "Neighbours: La1 has 8 Se at 3.04 to 3.38 Å. La2 has 7 Se at 2.98 to 3.19 Å. La3 has 8 Se at 3.08 to 3.27 Å. Lu1 and Lu2 have 6 Se at 2.71 to 2.87 Å [LuSe₆ octahedron, angles 84 to 96°]. Se1 and Se3 have 5 La at 3.03 to 3.38 Å. Se2 has 1 Lu at 2.71 Å and 3 La (1 at 2.98 and 2 at 3.08 Å). Se4 has 1 Lu at 2.82 Å and 4 La (2 at 3.11 and 2 at 3.20 Å). Se5 and Se6 have 2 Lu at 2.84 to 2.87 Å and 3 La at 3.15 to 3.38 Å.", "Formation energy: −1.989 eV per atom, from double hcp La (space group P6_3/mmc), hcp Lu (space group P6_3/mmc) and trigonal Se (space group P3_121).", "Magnetism: no moments survive from a start with parallel spins.", "Band gap (rVV10): 0.47 eV, direct, at Γ."]}, "run_times": {"this_calculation": ["The learned potential PET-MAD, first guess at the structure, which DFT may not use (40 atoms): 10 s on 4 vCPUs (AMD EPYC).", "VASP, rVV10 single point, 3 runs (40 atoms): from 8.6 min (6 k-points, spin-polarised, light settings) to 25 min (24 k-points) on 32 vCPUs, summing to 55 min.", "The learned potential PET-OMat, finite-difference Hessian to precondition DFT's relaxation (40 atoms): 13 s on 4 vCPUs (AMD EPYC).", "VASP, rVV10 relaxation (40 atoms, 8 k-points, 5 steps): 60 min on 32 vCPUs (AMD EPYC).", "VASP, rVV10 single point with band energies (40 atoms, 24 k-points, bands at 55 k-points): 2.0 h on 32 vCPUs (AMD EPYC).", "Together these used 125 vCPU-hours."]}}